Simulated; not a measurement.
{"formula": "K2BaTa2O7", "space_group": "I4/mmm", "property": "phonon spectrum", "method": {"name": "harmonic phonons by finite displacements in r²SCAN", "program": "The DFT code for the forces and phonopy 4.13 for the interpolation, with our own scripts for the force constants and sums", "known_error": "In our tests of r²SCAN on insulators without moments, the highest optical frequency at Γ, without any longitudinal shift, was typically 1.3% from the measured one (91 crystals) and the entropy at 298 K 1.2% (62), with nine in ten within about 6 and 4%, but one soft polar mode was 30% too low."}, "notes": ["The force constants are from frozen waves at 4 distinct wavevectors, on a superlattice that is at least 8 Å across.", "The LO–TO splitting is from Born charges and ε∞ found by perturbation theory with r²SCAN.", "The optical frequencies at Γ are without the shift of the longitudinal modes.", "The sums over the modes are given whether or not the crystal survives to each temperature, and leave out anharmonicity and thermal expansion.", "An instability between the calculated wavevectors could be missed, as could a weak one to a uniform strain.", "The Debye temperature is that of a Debye spectrum with the same mean frequency, and can lie far from the usual one, which rests on the sound waves.", "The dispersion's lines are in the reciprocal axes of the conventional cell, and run from Γ up to the wave that doubles the primitive cell. A point with * is interpolated, which is least sure for the lowest branches, and can make a real mode imaginary. At ζ = 0 the longitudinal modes have their shift for that direction. On a superlattice under 10 Å across, a low mode with * can be off by half or more, as one was in our test of HfVGe. Here the interpolation may well make the lowest modes too soft.", "Wavevectors q are in the reciprocal axes of the conventional cell.", "The values leave out spin–orbit coupling.", "The remaining notes are on the crystal's structure and ground state.", "The gap in r²SCAN is typically 20 to 30% too narrow, by our tests."], "caution": "Some of these results are doubtful; see the notes after them.", "values": {"has_imaginary_modes": false, "highest_frequency_cm-1": 881, "optical_frequencies_at_gamma_cm-1": [69, 69, 109, 109, 125, 125, 125, 132, 132, 138, 153, 158, 158, 166, 195, 195, 238, 238, 250, 250, 303, 314, 314, 321, 391, 439, 495, 531, 531, 542, 542, 768, 818], "highest_longitudinal_frequency_at_gamma_cm-1": 828, "frequencies_at_zone_boundary_cm-1": {"q = (0, 0, 1)": [23, 23, 52, 63, 63, 105, 115, 115, 120, 120, 133, 133, 149, 159, 159, 166, 183, 194, 194, 240, 240, 247, 247, 303, 314, 314, 321, 431, 440, 531, 531, 542, 542, 597, 817, 829], "q = (1/2, 0, 1/2)": [82, 84, 93, 97, 108, 109, 118, 118, 127, 128, 158, 160, 176, 184, 194, 200, 212, 231, 232, 281, 295, 322, 326, 333, 345, 361, 406, 408, 440, 468, 500, 517, 700, 703, 834, 838], "q = (1/2, 1/2, 0)": [106, 116, 117, 119, 124, 130, 138, 138, 148, 148, 151, 152, 154, 157, 175, 180, 184, 221, 222, 270, 272, 325, 329, 379, 386, 388, 420, 421, 430, 449, 570, 577, 701, 703, 879, 881]}, "dispersion_cm-1": {"(ζ, 0, 0)": {"ζ = 0": [0, 0, 0, 69, 69, 109, 109, 125, 125, 129, 132, 132, 138, 153, 158, 166, 195, 195, 237, 238, 250, 250, 303, 310, 314, 321, 391, 413, 439, 495, 531, 531, 542, 737, 768, 818], "ζ = 1/2*": [83, 84, 93, 97, 108, 109, 118, 118, 127, 127, 155, 162, 177, 184, 192, 200, 212, 231, 232, 283, 294, 322, 326, 333, 345, 361, 406, 408, 440, 468, 500, 517, 700, 703, 835, 838], "ζ = 1": [23, 23, 52, 63, 63, 105, 115, 115, 120, 120, 133, 133, 149, 159, 159, 166, 183, 194, 194, 240, 240, 247, 247, 303, 314, 314, 321, 431, 440, 531, 531, 542, 542, 597, 817, 829]}, "(ζ, ζ, 0)": {"ζ = 0": [0, 0, 0, 69, 69, 109, 109, 125, 125, 129, 132, 132, 138, 153, 158, 166, 195, 195, 237, 238, 250, 250, 303, 310, 314, 321, 391, 413, 439, 495, 531, 531, 542, 737, 768, 818], "ζ = 1/4*": [79, 92, 94, 108, 120, 121, 122, 128, 148, 153, 166, 173, 176, 179, 187, 207, 217, 223, 226, 229, 244, 258, 309, 333, 349, 396, 402, 418, 440, 454, 545, 551, 665, 715, 821, 837], "ζ = 1/2": [106, 116, 117, 119, 124, 130, 138, 138, 148, 148, 151, 152, 154, 157, 175, 180, 184, 221, 222, 270, 272, 325, 329, 379, 386, 388, 420, 421, 430, 449, 570, 577, 701, 703, 879, 881]}, "(0, 0, ζ)": {"ζ = 0": [0, 0, 0, 69, 69, 109, 109, 125, 125, 125, 132, 132, 147, 158, 158, 166, 179, 195, 195, 238, 238, 250, 250, 303, 314, 314, 321, 432, 439, 531, 531, 542, 542, 597, 818, 828], "ζ = 1/2*": [16, 16, 34, 66, 66, 111, 111, 116, 123, 123, 133, 133, 149, 159, 159, 166, 181, 194, 194, 239, 239, 249, 249, 303, 314, 314, 321, 432, 440, 531, 531, 542, 542, 597, 817, 829], "ζ = 1": [23, 23, 52, 63, 63, 105, 115, 115, 120, 120, 133, 133, 149, 159, 159, 166, 183, 194, 194, 240, 240, 247, 247, 303, 314, 314, 321, 431, 440, 531, 531, 542, 542, 597, 817, 829]}}, "density_of_states": {"bin_width_cm-1": 50, "percent_of_modes": [1, 7, 21, 15, 11, 6, 7, 5, 8, 3, 4, 2, 0, 2, 3, 0, 4, 1]}, "mean_frequency_cm-1": 301, "mean_frequency_by_element_cm-1": {"K": 136, "Ba": 125, "Ta": 177, "O": 408}, "debye_temperature_of_the_mean_frequency_K": 577, "widest_gap_cm-1": 31, "branch_groups": [{"branches": 34, "range_cm-1": [0, 737], "kinetic_energy_percent": {"O": 56, "K": 18, "Ta": 18}}, {"branches": 2, "range_cm-1": [768, 881], "kinetic_energy_percent": {"O": 98}}], "zero_point_energy_meV_per_atom": 55.9, "vibrational_free_energy_meV_per_atom": {"50 K": 56, "100 K": 54, "200 K": 41, "298 K": 21, "600 K": -81, "1000 K": -272}, "vibrational_entropy_J_per_K_mol_atoms": {"50 K": 1.7, "100 K": 6.7, "200 K": 16.4, "298 K": 24.0, "600 K": 39.5, "1000 K": 51.7}, "isochoric_heat_capacity_J_per_K_mol_atoms": {"50 K": 4.2, "100 K": 10.6, "200 K": 17.3, "298 K": 20.4, "600 K": 23.5, "1000 K": 24.4}, "isochoric_specific_heat_at_298_K_J_per_g_K": 0.355, "mean_on_site_force_constant_N_per_m": {"K": 46, "Ba": 143, "Ta": 491, "O": 195}, "rms_displacement_along_one_axis_at_298_K_Å": null, "rms_displacement_along_one_axis_at_0_K_Å": null, "rms_displacement_by_axis_at_298_K_Å": null}, "structure": {"cell": {"a": 4.011, "c": 21.963}, "sites": [["K", "4e", 0, 0, 0.1932], ["Ba", "2a", 0, 0, 0], ["Ta", "4e", 0, 0, 0.401], ["O", "2b", 0, 0, 0.5], ["O", "4e", 0, 0, 0.3171], ["O", "8g", 0, 0.5, 0.0916]], "relaxed_in": "r²SCAN", "starting_structure": "a calculated one, made by putting other elements into a structure from the Materials Project or the Crystallography Open Database and relaxing it with the learned potential PET-OMat"}, "ground_state": {"method": "r²SCAN", "program": "dft", "energy_above_hull_meV_per_atom": 0, "magnetic_order": "none"}, "notes_on_the_results": {"notes": ["No mode is imaginary at the wavevectors that were calculated. Between them the interpolation dips to 8i cm⁻¹ in a few modes, which is probably its own error.", "The zone's boundary is listed only where a wave doubles the cell. The softest mode there has 56% of its kinetic energy on Ta, 22% on Ba and 15% on O, and moves the atoms mostly perpendicular to c.", "The displacements are unsettled and may be far off, and the sums at 50 to 200 K are less sure than the rest, since they rest on the longest waves, which the interpolation makes too soft."]}, "run_times": {"this_property": ["r²SCAN single point (12 atoms, 200 k-points): 21 s on 4 vCPUs (Intel Xeon).", "r²SCAN single point, 38 runs: from 8 s (12 atoms, 200 k-points) to 43 s (24 atoms, 100 k-points) on 16 vCPUs, summing to 10 min.", "r²SCAN DFPT permittivity and Born charges with their ground state (12 atoms, 100 k-points, further k-points of its own for the field's response): 13 s on 16 vCPUs (AMD EPYC).", "phonopy, phonon spectrum and thermal properties from given force constants (12 atoms): 8 s on 4 vCPUs (Intel Xeon).", "phonopy, phonon density of states from given force constants (12 atoms): 5 s on 4 vCPUs (Intel Xeon).", "phonopy, phonon dispersion from given force constants (12 atoms): 2 s on 4 vCPUs (Intel Xeon).", "Together these used 2.9 vCPU-hours."]}}